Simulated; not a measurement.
{"formula": "Sc4S", "space_group": "R-3m", "property": "altermagnetism and spin splitting", "method": {"name": "r²SCAN", "program": "dft", "known_error": "Its classing of a given order agreed with a second analysis for all 137 antiferromagnets in our tests, so it is as sure as the calculated order and structure."}, "notes": ["The remaining notes are on the crystal's structure and ground state.", "r²SCAN can give a metal moments that are too large, or that the real one lacks, and can choose the wrong order."], "values": {"is_altermagnet": false, "largest_spin_moment_within_a_sphere_μB": 0.54}, "structure": {"cell": {"a": 3.438, "c": 33.465}, "sites": [["Sc", "6c", 0, 0, 0.2056], ["Sc", "6c", 0, 0, 0.381], ["S", "3a", 0, 0, 0]], "relaxed_in": "r²SCAN", "starting_structure": "a calculated one from the Alexandria database"}, "ground_state": {"method": "r²SCAN", "program": "dft", "energy_above_hull_meV_per_atom": 63, "magnetic_order": "antiferromagnetic"}, "notes_on_the_results": {"notes": ["In the calculated order, spins are parallel out to 8.36 Å, and opposed in all of the Sc1–Sc1 pairs at 8.78 Å and in none at 9.04 Å. An element's sites are numbered as they come in the structure. The real crystal's pattern can be another.", "It isn't an altermagnet, since a translation takes one spin's atoms to the other's, which makes the two spins' bands the same at every k-point. None of the orders that were searched is one."]}}